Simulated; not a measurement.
{"formula": "MgIrAsO6", "space_group": "P-31c", "property": "plasma frequency and Fermi velocity", "method": {"name": "r²SCAN", "program": "The DFT code and BoltzTraP2 26.3.1", "known_error": "In our tests on 28 metals, its plasma frequencies missed the measured ones by 13% in the median and were mostly too high, most of all in the magnets Fe and FeSn, at 1.7 and 2.6 times the measured."}, "notes": ["BoltzTraP2 interpolated the bands from 2340 irreducible k-points. The sums over the Fermi surface are at 300 K, without spin–orbit coupling. The plasma frequency is Drude's, unscreened. All electrons are taken to have one mean free path λ, which isn't calculated. Correlations that make electrons heavier are left out.", "These are the figures of the magnetic order that is given, and can change much with that order.", "The remaining notes are on the crystal's structure and ground state.", "Without a U, r²SCAN can turn an insulating oxide or halide with moments into a metal.", "The magnetic orders were compared without spin–orbit coupling, which is strong on Ir, and can change which is lowest.", "r²SCAN can give a metal moments that are too large, or that the real one lacks, and can choose the wrong order."], "caution": "Some of these results are doubtful; see the notes after them.", "values": {"plasma_frequency_eV": 0.71, "rms_fermi_velocity_1e5_m_per_s": 1.6, "resistivity_times_mean_free_path_1e-16_ohm_m2": 167, "lowest_plasma_frequency_eV": 0.07, "highest_plasma_frequency_eV": 0.87, "resistivity_times_mean_free_path_along_best_axis_1e-16_ohm_m2": 112, "resistivity_times_mean_free_path_along_worst_axis_1e-16_ohm_m2": null}, "structure": {"cell": {"a": 4.971, "c": 8.856}, "sites": [["Mg", "2b", 0, 0, 0], ["Ir", "2c", "1/3", "2/3", 0.25], ["As", "2d", "2/3", "1/3", 0.25], ["O", "12i", 0.0172, 0.3614, 0.6364]], "relaxed_in": "r²SCAN", "starting_structure": "a calculated one from the Alexandria database"}, "ground_state": {"method": "r²SCAN", "program": "dft", "energy_above_hull_meV_per_atom": 69, "magnetic_order": "antiferromagnetic"}, "notes_on_the_results": {"notes": ["The plasma frequency is 0.87 eV in the ab plane and 0.07 along c, with a root mean square of 0.71. On their own k-mesh, these sums have 0.080 states per eV and atom at the Fermi level.", "The resistivity times λ is 112 × 10⁻¹⁶ Ω m² in the ab plane and 12000 along c, with a harmonic mean of 167. A product of over 999 isn't given as a value, since it is only rough, and the k-mesh's noise can make it far too low.", "A plasma frequency under 0.2 eV may be mostly the k-mesh's noise.", "In this method it has few carriers, whose number rests on a slight overlap of the bands, so these figures are only rough.", "The remaining notes are on the crystal's structure and ground state.", "Spin–orbit coupling takes the ground state's density of states at the Fermi level from 0.12 to 0.07 per eV per atom.", "By the formula's charges, its Ir has four 5d electrons, and in an octahedron spin–orbit coupling usually leaves such an ion with no moment (J = 0). So the real crystal may well have no moments on Ir, and no order of them. In our tests K₂OsBr₆ and Ba₂YIrO₆ kept their moments even with the coupling, though both are really non-magnetic (Warzanowski et al., doi:10.1103/PhysRevB.108.125120, 2023; and Hammerath et al., arXiv:1707.06027, 2017)."]}, "run_times": {"this_property": ["r²SCAN single point with band energies, 12 runs (18 atoms, 320 k-points, spin-polarised): from 30 s (bands at 72 k-points) to 1.7 min (bands at 780 k-points) on 16 vCPUs (AMD EPYC), summing to 13 min.", "BoltzTraP2, band interpolation and Boltzmann transport, 5 runs (18 atoms, 6 bands): from 3 s (72 irreducible k-points) to 31 s (2,340 irreducible k-points) on 4 vCPUs (Intel Xeon), summing to 47 s.", "Together these used 3.5 vCPU-hours."]}}